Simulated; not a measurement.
{"formula": "ScCoC", "space_group": "C2/m", "property": "Bader charges", "method": {"name": "r²SCAN, with Bader's analysis of the density", "program": "our DFT code", "known_error": "In our tests on over 100 crystals, our DFT code's and VASP's mean charges of an element differed by 0.01 e in the median, and by about 0.3 e at most, in perchlorates, where our DFT code's match a calculation with all the electrons."}, "notes": ["A Bader charge is not an oxidation state: in a salt it's usually smaller, and in an alloy it also counts how the atoms share the space.", "Our own script averages the atoms' charges, and gives any maximum of the density on a bond between two like atoms of a non-metal or metalloid to those atoms.", "Electrons between the atoms, as in an electride, count as an atom's unless the density has a maximum there.", "The remaining notes are on the crystal's structure and ground state.", "r²SCAN puts the magnetic metals Cr, Fe and Co too low in energy beside many of their compounds, so one that has been made can seem unstable, most of all where that element is among its competing phases."], "caution": "The crystal's structure or ground state is in some doubt; see the notes after the results.", "structure": {"cell": {"a": 8.646, "b": 3.218, "c": 5.425, "beta": 106.39}, "sites": [["Sc", "4i", 0.1075, 0, 0.3217], ["Co", "4i", 0.3457, 0, 0.1138], ["C", "4i", 0.2145, 0, 0.7601]], "relaxed_in": "r²SCAN", "starting_structure": "a calculated one from the Alexandria database"}, "values": {"mean_charges_e": {"Sc": 1.59, "Co": -0.1, "C": -1.5}, "mean_basin_volumes_Å3": {"Sc": 10.5, "Co": 13.5, "C": 12.2}}, "ground_state": {"method": "r²SCAN", "program": "our DFT code", "energy_above_hull_meV_per_atom": 114, "magnetic_order": "none"}, "notes_on_the_results": {"notes": ["The remaining notes are on the crystal's structure and ground state.", "Another structure of this formula, one built by analogy with a form of LuCoC, in space group P4_2/mmc, lies 72 meV per atom below the crystal."]}, "run_times": {"this_property": ["Our DFT code, r²SCAN single point with Bader charges (6 atoms, 1,280 k-points): 27 s on 4 vCPUs (AMD EPYC)."]}}